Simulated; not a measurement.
{"series": "The ions of Ru(allyl)₂₋ₙClₙ, in the gas", "what_changes": "the number of allyl ligands that Cl replaces, n", "about": "These values are gathered from the members' own records, and the series may have further members that aren't given here. A pair of members is compared in the methods that have both. The methods disagree on it if two put it in opposite orders, each by more than any stated margin, and it's otherwise too close to tell if one is within that margin. Signs are counted likewise. A percentage is null where the mean size is within the margin. Agreement between methods doesn't show that they're right.", "quantities": [{"quantity": "the vertical ionisation energy, in eV", "methods_and_checks": ["Single points in PySCF, in a triple-zeta basis with diffuse functions (quadruple zeta for CCSD(T)), on ωB97X-D3(BJ) structures, with a shared spin–orbit shift and, unless the value is vertical, zero-point energy. A member may never have been made. The check that follows covers only the members that are marked as within it. On 24 measured vertical ionisation energies of transition metals' compounds (d⁰ and d¹⁰ halides and oxides, metallocenes and two carbonyls), ωB97M-V is off by a mean of 0.22 eV (2.3%), which passes the limit of 5% that was set beforehand, as do its trends."], "members": [{"member": "Ru(allyl)2", "note": "The triplet of Ru(allyl)2 lies too close to its singlet to be sure of its spin.", "ωB97M-V": 6.97, "PBE0-D3(BJ)": 6.92, "r²SCAN-D4": 6.95, "B2GP-PLYP-D3(BJ)": 7.08, "CCSD(T)": 7.12}, {"member": "RuCl2", "ωB97M-V": 10.28, "PBE0-D3(BJ)": 9.93, "r²SCAN-D4": 9.69, "B2GP-PLYP-D3(BJ)": 9.98, "CCSD(T)": 9.99}], "agreement": {"margin": 0.05, "all methods": {"on_each_member's_sign": {"agree": 2, "disagree": 0}, "on_each_pair's_order": {"agree": 1, "disagree": 0}}, "PBE0-D3(BJ) against ωB97M-V": {"on_each_member's_sign": {"agree": 2, "disagree": 0}, "on_each_pair's_order": {"agree": 1, "disagree": 0}, "mean_difference": -0.2, "mean_absolute_difference_as_percent_of_the_mean_size": 2.3, "mean_absolute_difference_in_changes_between_members_as_percent_of_their_mean_size": 9.1}, "r²SCAN-D4 against ωB97M-V": {"on_each_member's_sign": {"agree": 2, "disagree": 0}, "on_each_pair's_order": {"agree": 1, "disagree": 0}, "mean_difference": -0.305, "mean_absolute_difference_as_percent_of_the_mean_size": 3.5, "mean_absolute_difference_in_changes_between_members_as_percent_of_their_mean_size": 17.2}, "B2GP-PLYP-D3(BJ) against ωB97M-V": {"on_each_member's_sign": {"agree": 2, "disagree": 0}, "on_each_pair's_order": {"agree": 1, "disagree": 0}, "mean_difference": -0.095, "mean_absolute_difference_as_percent_of_the_mean_size": 2.4, "mean_absolute_difference_in_changes_between_members_as_percent_of_their_mean_size": 12.4}, "CCSD(T) against ωB97M-V": {"on_each_member's_sign": {"agree": 2, "disagree": 0}, "on_each_pair's_order": {"agree": 1, "disagree": 0}, "mean_difference": -0.07, "mean_absolute_difference_as_percent_of_the_mean_size": 2.6, "mean_absolute_difference_in_changes_between_members_as_percent_of_their_mean_size": 13.3}}}, {"quantity": "the adiabatic ionisation energy, in eV", "methods_and_checks": ["Single points in PySCF, in a triple-zeta basis with diffuse functions (quadruple zeta for CCSD(T)), on ωB97X-D3(BJ) structures, with a shared spin–orbit shift and, unless the value is vertical, zero-point energy. A member may never have been made. Each ion has the lowest form that any start reached. Other isomers weren't searched for, and may lie lower. The check that follows covers only the members that are marked as within it. On 23 measured adiabatic ionisation energies of transition metals' compounds (small oxides, carbonyls, Cp compounds and three monofluorides), ωB97M-V is off by a mean of 0.22 eV (2.9%), which passes the limit of 5% that was set beforehand, as do its trends."], "members": [{"member": "Ru(allyl)2", "note": "The triplet of Ru(allyl)2 lies too close to its singlet to be sure of its spin.", "ωB97M-V": 6.47, "PBE0-D3(BJ)": 6.48, "r²SCAN-D4": 6.52, "B2GP-PLYP-D3(BJ)": 6.61, "CCSD(T)": 6.65}, {"member": "RuCl2", "ωB97M-V": 9.78, "PBE0-D3(BJ)": 9.65, "r²SCAN-D4": 9.43, "B2GP-PLYP-D3(BJ)": 9.64, "CCSD(T)": 9.78}], "agreement": {"margin": 0.05, "all methods": {"on_each_member's_sign": {"agree": 2, "disagree": 0}, "on_each_pair's_order": {"agree": 1, "disagree": 0}}, "PBE0-D3(BJ) against ωB97M-V": {"on_each_member's_sign": {"agree": 2, "disagree": 0}, "on_each_pair's_order": {"agree": 1, "disagree": 0}, "mean_difference": -0.06, "mean_absolute_difference_as_percent_of_the_mean_size": 0.9, "mean_absolute_difference_in_changes_between_members_as_percent_of_their_mean_size": 4.2}, "r²SCAN-D4 against ωB97M-V": {"on_each_member's_sign": {"agree": 2, "disagree": 0}, "on_each_pair's_order": {"agree": 1, "disagree": 0}, "mean_difference": -0.15, "mean_absolute_difference_as_percent_of_the_mean_size": 2.5, "mean_absolute_difference_in_changes_between_members_as_percent_of_their_mean_size": 12.1}, "B2GP-PLYP-D3(BJ) against ωB97M-V": {"on_each_member's_sign": {"agree": 2, "disagree": 0}, "on_each_pair's_order": {"agree": 1, "disagree": 0}, "mean_difference": 0.0, "mean_absolute_difference_as_percent_of_the_mean_size": 1.7, "mean_absolute_difference_in_changes_between_members_as_percent_of_their_mean_size": 8.5}, "CCSD(T) against ωB97M-V": {"on_each_member's_sign": {"agree": 2, "disagree": 0}, "on_each_pair's_order": {"agree": 1, "disagree": 0}, "mean_difference": 0.09, "mean_absolute_difference_as_percent_of_the_mean_size": 1.1, "mean_absolute_difference_in_changes_between_members_as_percent_of_their_mean_size": 5.4}}}, {"quantity": "the adiabatic electron affinity, in eV", "methods_and_checks": ["Single points in PySCF, in a triple-zeta basis with diffuse functions (quadruple zeta for CCSD(T)), on ωB97X-D3(BJ) structures, with a shared spin–orbit shift and, unless the value is vertical, zero-point energy. A member may never have been made. Each ion has the lowest form that any start reached. Other isomers weren't searched for, and may lie lower. The check that follows covers only the members that are marked as within it. On 36 measured adiabatic electron affinities of transition metals' compounds (mostly oxides and carbonyls, with only two halides), ωB97M-V is off by a mean of 0.20 eV (9.8%), which passes the limit of 12% that was set beforehand, as do its trends."], "members": [{"member": "Ru(allyl)2", "note": "The triplet of Ru(allyl)2 lies too close to its singlet to be sure of its spin.", "ωB97M-V": 1.12, "PBE0-D3(BJ)": 1.1, "r²SCAN-D4": 1.15, "B2GP-PLYP-D3(BJ)": 1.17, "CCSD(T)": 1.17}, {"member": "RuCl2", "ωB97M-V": 2.74, "PBE0-D3(BJ)": 2.48, "r²SCAN-D4": 2.47, "B2GP-PLYP-D3(BJ)": 2.67, "CCSD(T)": 2.65}], "agreement": {"margin": 0.05, "all methods": {"on_each_member's_sign": {"agree": 2, "disagree": 0}, "on_each_pair's_order": {"agree": 1, "disagree": 0}}, "PBE0-D3(BJ) against ωB97M-V": {"on_each_member's_sign": {"agree": 2, "disagree": 0}, "on_each_pair's_order": {"agree": 1, "disagree": 0}, "mean_difference": -0.14, "mean_absolute_difference_as_percent_of_the_mean_size": 7.3, "mean_absolute_difference_in_changes_between_members_as_percent_of_their_mean_size": 14.8}, "r²SCAN-D4 against ωB97M-V": {"on_each_member's_sign": {"agree": 2, "disagree": 0}, "on_each_pair's_order": {"agree": 1, "disagree": 0}, "mean_difference": -0.12, "mean_absolute_difference_as_percent_of_the_mean_size": 7.8, "mean_absolute_difference_in_changes_between_members_as_percent_of_their_mean_size": 18.5}, "B2GP-PLYP-D3(BJ) against ωB97M-V": {"on_each_member's_sign": {"agree": 2, "disagree": 0}, "on_each_pair's_order": {"agree": 1, "disagree": 0}, "mean_difference": -0.01, "mean_absolute_difference_as_percent_of_the_mean_size": 3.1, "mean_absolute_difference_in_changes_between_members_as_percent_of_their_mean_size": 7.4}, "CCSD(T) against ωB97M-V": {"on_each_member's_sign": {"agree": 2, "disagree": 0}, "on_each_pair's_order": {"agree": 1, "disagree": 0}, "mean_difference": -0.02, "mean_absolute_difference_as_percent_of_the_mean_size": 3.6, "mean_absolute_difference_in_changes_between_members_as_percent_of_their_mean_size": 8.6}}}, {"quantity": "the peak of the total cross section for ionisation by electrons, in Å²", "methods_and_checks": ["The binary-encounter-Bethe (BEB) model, on PySCF's Hartree–Fock orbitals with its threshold moved to DFT's ionisation energy, or on G₀W₀'s levels from ωB97X-D3(BJ). Both have core potentials beyond Ne. On 1 measured peak cross section of a transition metal's compound, BEB on Hartree–Fock's levels is off by 0.30 Å² (2.0%), but that is too few to judge."], "members": [{"member": "Ru(allyl)2", "note": "The triplet of Ru(allyl)2 lies too close to its singlet to be sure of its spin.", "BEB on Hartree–Fock's levels": 21.5, "BEB on G₀W₀'s levels": 25.0}, {"member": "RuCl2", "BEB on Hartree–Fock's levels": 10.7, "BEB on G₀W₀'s levels": 12.4}], "agreement": {"BEB on G₀W₀'s levels against BEB on Hartree–Fock's levels": {"on_each_member's_sign": {"agree": 2, "disagree": 0}, "on_each_pair's_order": {"agree": 1, "disagree": 0}, "mean_difference": 2.6, "mean_absolute_difference_as_percent_of_the_mean_size": 16.1, "mean_absolute_difference_in_changes_between_members_as_percent_of_their_mean_size": 16.7}}}, {"quantity": "the mean static electronic polarisability, in Å³", "methods_and_checks": ["ωB97M-V without its VV10 term, in PySCF, with all electrons in x2c-TZVPPall and diffuse functions. The polarisability is the electronic part alone, from the dipole in small static fields. The check that follows covers only the members that are marked as within it. On 16 measured polarisabilities (of hydrides, halides, three metallocenes and OsO4), ωB97M-V is off by a mean of 0.31 Å³ (3.6%), which passes the limit of 6% that was set beforehand, as do its trends."], "members": [{"member": "Ru(allyl)2", "note": "The triplet of Ru(allyl)2 lies too close to its singlet to be sure of its spin.", "ωB97M-V": 16.3}, {"member": "RuCl2", "ωB97M-V": 9.79}]}]}